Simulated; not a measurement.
{"formula": "Pd(NO3)2", "space_group": "P2_1/c", "property": "point defect", "of": {"defect": "Gd on Pd's site"}, "method": {"name": "r²SCAN+rVV10 supercell at one k-point, searched from several starting structures in PBEsol, corrected for its size, and set against HSE06's band edges, with the 4f electrons of Gd held in the core, as many as Gd³⁺ has, but put in the valence for a final correction to the energy", "program": "VASP 6.6.1, with our DFT code for the band edges and the permittivity, and pydefect 0.10.1 for the correction", "known_error": "This sort of defect wasn't checked systematically, but donors' levels deeper than 0.1 eV were 0.4 eV from measured ones on average, and anion vacancies' 0.6 eV; any level at which the 4f shell of Gd gains or loses an electron is missing, and so is any charge that needs one; formation energies were 0.5 eV off for Schottky and Frenkel pairs, nearly all in halides, and a like calculation of neutral oxygen vacancies was 0.8 eV off. The correction for Gd's 4f electrons hasn't been checked against measurement."}, "notes": ["Charges from +1 to −1 were calculated, in a supercell of 72 atoms whose images lie 10.1 Å apart. There, at one mean-value k-point, away from Γ, VASP relaxed nine defect structures with PBEsol, and then, with r²SCAN+rVV10, the best at each charge that the defect held. A relaxation stops, often at its first step in the second functional, once it is predicted to gain under 4 meV more in the first or 8 meV in the second, and that gain is counted. One that runs out of steps may have up to 50 meV left. The size correction (after Kumagai and Oba) uses a static permittivity of 3.7 to 6.5 by axis.", "Only the nearest neighbours are listed, so longer bonds may be left out. In such a compound of Pd, HSE06's gap may be too wide as well as too narrow, and the levels' depths err with it. The edges' error also passes into the formation energies of charged states, and of those with a shallow or localised carrier.", "The remaining notes are on the crystal's structure and ground state.", "In our tests on compounds of Rh, Ir, Pd, Pt or Au with oxygen or a halogen, the gap in r²SCAN+rVV10 was typically 30 to 50% narrower than HSE06's, which may itself be too wide."], "values": {"host_band_gap_eV": 3.54, "stable_charges": [1, 0, -1], "transition_levels": [{"charges": "+1/0", "above_valence_band_eV": 1.92, "below_conduction_band_eV": 1.62}, {"charges": "0/-1", "above_valence_band_eV": 2.48, "below_conduction_band_eV": 1.06}], "formation_energy_with_fermi_level_at_valence_band_top_eV": {"+1": 0.76, "0": 2.67, "-1": 5.15}, "formation_energy_with_fermi_level_in_mid_gap_eV": 2.53, "growth_for_these_energies": {"chemical_potentials_from_elements_at_0_K_eV": {"Gd": -11.35, "Pd": -1.52}, "in_equilibrium_with": ["solid PdO₂ (structure by analogy)", "solid Gd(NO₃)₃ from the Materials Project"]}, "unpaired_electrons_outside_4f_shells": {"+1": 0, "0": 1, "-1": 0}, "capture_of_a_carrier": {"charge_before": 0, "captures": "hole", "zero_phonon_line_eV": 1.92, "relaxation_energy_eV": null, "mean_phonon_energy_meV": null, "huang_rhys_factor": null, "classical_barrier_to_nonradiative_capture_eV": null, "emission_peak_if_radiative_eV": null, "emission_width_at_300_K_eV": null}}, "structure": {"cell": {"a": 4.61, "b": 5.93, "c": 8.138, "beta": 108.53}, "sites": [["Pd", "2a", 0, 0, 0], ["N", "4e", 0.2939, 0.1848, 0.328], ["O", "4e", 0.031, 0.1935, 0.2099], ["O", "4e", 0.3315, 0.1919, 0.9614], ["O", "4e", 0.5015, 0.0684, 0.3171]], "relaxed_in": "r²SCAN+rVV10", "starting_structure": "a calculated one from the Materials Project"}, "ground_state": {"method": "r²SCAN+rVV10", "program": "our DFT code", "energy_above_hull_meV_per_atom": 0, "magnetic_order": "none"}, "notes_on_the_results": {"notes": ["Aligned by the mean electrostatic potential, HSE06's valence-band top lies 0.97 eV below r²SCAN+rVV10's, and its conduction-band bottom 0.77 eV above r²SCAN+rVV10's, whose gap is 1.79 eV with the supercell's settings. Unless it is said below, a deep level stays put while those edges move, so its depth changes by that edge's shift.", "At a charge of +1, it has 9 O at 2.26 to 2.70 Å and 1 N at 2.75 Å, where Pd had 5 O at 2.01 to 2.89 Å and 1 N at 2.80 Å, and lies 0.7 Å off the site, and 2 O atoms have moved 0.5 to 0.7 Å off their sites. At a charge of 0, with one unpaired electron and 67% of the atoms' spin on one N and one O, it has 8 O at 2.28 to 2.52 Å, where Pd had 4 O at 2.02 Å, and lies 1.1 Å off the site. At a charge of −1, it has 4 O at 1.99 to 2.37 Å, where Pd had 4 O at 2.02 Å (of which 2 O are now 2.51 to 2.54 Å away), and lies 1.2 Å off the site, and 2 O atoms have moved 0.9 to 1.0 Å off their sites.", "By these energies the crystal can't form from N₂ and O₂ at 1000 K and 1 bar (−1.03 eV for N and −1.10 eV for O), so the growth that needs the least of those gases is taken, whether or not it is the best.", "At a charge of 0 the defect can capture a hole from the valence-band top, which frees 1.92 eV. The energy that the atoms then give to phonons is uncertain, since before they move the captured carrier may lie partly in a band, so it isn't given, and nor is what follows from it. Any error in HSE06's gap passes into these energies. Transitions within Gd's own d or f shells weren't calculated. The hole is taken from its band's edge, though by this method it first traps itself in this crystal, by 0.16 eV, which would lower the zero-phonon line by as much.", "The 4f electrons of Gd are held in the core, so any band edge, level or trapping that they would bring is left out. But the competing phases have those electrons in the valence. So VASP repeated the finished supercell that way at charges of +1 and −1, with the atoms held and seven more unpaired electrons, and likewise the ferromagnetic metal. That moved the formation energy by +0.34 eV at +1 and +0.28 eV at −1, which the energies and levels here include. The change at +1 is taken to hold at a charge of 0 too, where Gd's own state is much the same. Each charge's spin and structure were chosen with the 4f electrons still in the core."]}, "run_times": {"this_property": ["Our DFT code, r²SCAN single point (18 atoms, 54 k-points): 7 s on 4 vCPUs (AMD EPYC).", "Our DFT code, r²SCAN single point (18 atoms, 200 k-points): 8 s on 16 vCPUs (AMD EPYC).", "Our DFT code, r²SCAN single point with band energies (18 atoms, 54 k-points, bands at 101 k-points): 7 s on 16 vCPUs (AMD EPYC).", "Our DFT code, r²SCAN single point with band energies, 2 runs (18 atoms): 6 s (54 k-points, bands at 11 k-points) and 11 s (96 k-points, bands at 4 k-points) on 4 vCPUs (AMD EPYC).", "Our DFT code, HSE06 single point with band energies (18 atoms, 54 k-points, bands at 1 k-point): 55 s on 16 vCPUs (AMD EPYC).", "Our DFT code, r²SCAN DFPT Γ-point phonons, permittivity and Born charges with their ground state (18 atoms, 72 k-points, further k-points of its own for the field's response): 49 s on 16 vCPUs (AMD EPYC).", "pydefect, finite-size charge corrections, 16 runs: 2 to 3 s each on 4 vCPUs, summing to 37 s.", "Its runs, timed or not, include those on the perfect crystal, and any on an element, but not those behind its hull of competing phases."]}}